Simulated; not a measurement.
{"formula": "NdPS", "space_group": "Pnma", "property": "electric field gradients and quadrupole couplings", "method": {"name": "r²SCAN", "program": "our DFT code", "known_error": "In our tests on 74 crystals, 83 quadrupole couplings of various elements lay typically 10% from the measured ones, and within 25% four times in five, though small ones can be far off."}, "notes": ["The gradients are for atoms at rest. Vzz is the tensor's principal value of largest size. A coupling is the size of eQVzz/h, for the isotope's tabulated quadrupole moment Q (Stone, IAEA, INDC(NDS)-0833, 2021). A site's number counts its element's sites in the structure's order.", "Any hyperfine field from the 4f moments of Nd is left out.", "The remaining notes are on the crystal's structure and ground state.", "Nd is calculated as trivalent, with its 4f electrons held in the core, so their moment and levels are left out. Its PAW file is pslibrary's, regenerated with an added f projector that was set by agreement with VASP."], "caution": "Some of these results are doubtful; see the notes after them.", "values": {"sites": {"Nd1": {"Vzz_1e21_V_per_m2": null}, "Nd2": {"Vzz_1e21_V_per_m2": null}, "P": {"Vzz_1e21_V_per_m2": -11.1, "asymmetry": 0.66}, "S1": {"Vzz_1e21_V_per_m2": -2.28, "asymmetry": 0.13, "Vzz_axis": "along c (towards a neighbouring Nd)", "isotope": "33S", "quadrupole_coupling_size_MHz": 3.83, "highest_NQR_line_MHz": 1.92}, "S2": {"Vzz_1e21_V_per_m2": -1.92, "asymmetry": 0.94, "Vzz_axis": "towards a neighbouring Nd", "isotope": "33S", "quadrupole_coupling_size_MHz": 3.23, "highest_NQR_line_MHz": 1.83}}}, "structure": {"cell": {"a": 5.586, "b": 5.517, "c": 17.196}, "sites": [["Nd", "4c", 0.0164, 0.25, 0.148], ["Nd", "4c", 0.483, 0.25, 0.8626], ["P", "8d", 0.1949, 0.5451, 0.9972], ["S", "4c", 0.0124, 0.25, 0.3175], ["S", "4c", 0.4844, 0.25, 0.6894]], "relaxed_in": "r²SCAN", "starting_structure": "a calculated one from the Materials Project"}, "ground_state": {"method": "r²SCAN", "program": "our DFT code", "energy_above_hull_meV_per_atom": 0, "magnetic_order_without_4f_moments": "none"}, "notes_on_the_results": {"notes": ["In 10²¹ V/m², Vzz comes out as +6.47 (asymmetry 0.10) at Nd1 and +6.14 (asymmetry 0.68) at Nd2. That isn't given as a value, since the 4f electrons are frozen as a round shell, which leaves out their own gradient.", "By Löwdin's projections, S1's p orbital along the axis of Vzz holds 1.63 electrons, and the two across it 1.57 each on average; S2's p orbital along the axis of Vzz holds 1.63 electrons, and the two across it 1.57 each on average. These counts move charge from anions to cations, so they compare only between sites with like neighbours, and to about 0.03 electron. In our tests an imbalance of under 0.2 electron followed the gradient poorly.", "Where the asymmetry is near 1, Vzz's sign and axis say little.", "The remaining notes are on the crystal's structure and ground state.", "Learned potentials relaxed some other structures of this formula and put them higher, and DFT didn't calculate them, so one may still be lower.", "In r²SCAN, a gap as narrow as this crystal's is often half the real one, or less."]}, "run_times": {"this_property": ["Our DFT code, r²SCAN single point with electric field gradients (24 atoms, 100 k-points): 12 s on 16 vCPUs (AMD EPYC).", "Our DFT code, r²SCAN single point (24 atoms, 100 k-points): 20 s on 16 vCPUs (AMD EPYC).", "Together these used 8.5 vCPU-minutes."]}}